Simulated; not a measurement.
{"material": "amorphous Si₆₅Sr₂₁Al₁₄ oxynitride with 40% N", "nominal_atomic_percent": {"Al": 5.75, "N": 23.56, "O": 35.34, "Si": 26.71, "Sr": 8.63}, "how_its_cells_were_made": "The learned potential PET-MAD-S 1.6 cooled 6 melts of about 101 atoms (starting temperature 3800 to 4400 K) at 83 to 98 K/ps, with its pressure corrected to DFT's, to 45% of their starting temperature, and then to 300 K in a few ps. VASP, in r²SCAN+rVV10 without spin, then relaxed each glass's atoms and volume at 0 K. Springs kept the hot anions from pairing. So fast a quench leaves more disorder than a real glass has, and the composition may really crystallise or unmix.", "cell": "Number 5 of 6. One cell's values scatter about the glass's.", "atoms_in_the_cell": {"Al": 6, "N": 24, "O": 36, "Si": 27, "Sr": 9}, "structure": {"method": "A learned potential's quench, last relaxed in r²SCAN+rVV10 by our DFT code.", "cubic_cell_side_angstrom": 10.936, "positions_angstrom": {"Al": [[5.2, 4.73, 9.34], [9.21, 9.24, 10.47], [7.61, 1.54, 5.43], [7.19, 4.27, 4.08], [7.11, 7.26, 10.35], [4.6, 0.42, 1.37]], "N": [[8.43, 4.18, 2.6], [9.09, 3.82, 9.93], [6.6, 3.62, 8.78], [4.63, 7.95, 7.07], [7.17, 1.28, 7.2], [2.65, 1.3, 9.61], [7.92, 10.69, 9.76], [2.31, 10.85, 4.93], [4.18, 10.25, 8.02], [6.97, 9.42, 7.41], [9.28, 10.14, 7.61], [3.77, 3.9, 10.18], [4.4, 5.25, 7.7], [3.83, 10.31, 0.01], [5.21, 10.02, 5.27], [6.22, 4.33, 0.41], [0.84, 10.91, 7.23], [8.51, 7.86, 9.29], [0.9, 3.51, 9.61], [8.35, 5.5, 4.92], [5.53, 1.17, 9.44], [6.35, 0.1, 1.13], [8.01, 6.32, 0.79], [5.84, 8.32, 0.28]], "O": [[6.56, 2.74, 4.6], [3.21, 7.72, 0.95], [9.78, 6.62, 2.85], [3.72, 4.43, 1.94], [10.23, 1.45, 8.99], [10.64, 2.1, 0.66], [10.69, 4.35, 4.22], [9.15, 2.4, 5.18], [4.21, 0.11, 3.04], [0.93, 2.22, 5.09], [6.22, 9.1, 2.88], [6.03, 6.4, 9.15], [10.75, 3.78, 6.88], [1.08, 9.13, 2.39], [7.64, 0.01, 4.38], [10.22, 7.99, 0.52], [0.81, 5.81, 8.04], [1.83, 6.67, 3.54], [2.43, 3.54, 7.75], [7.48, 8.28, 4.76], [6.22, 5.28, 2.97], [0.84, 8.68, 4.99], [8.99, 7.5, 6.65], [7.52, 2.08, 0.13], [10.78, 9.97, 9.84], [4.74, 2.59, 7.1], [10.84, 5.53, 0.76], [2.1, 8.61, 7.09], [3.4, 4.29, 5.37], [8.32, 9.35, 1.21], [3.4, 8.08, 9.48], [4.57, 2.15, 1.31], [10.73, 0.45, 3.47], [3.32, 8.64, 3.93], [1.99, 1.71, 2.78], [6.68, 6.38, 6.59]], "Si": [[10.57, 3.1, 5.37], [6.7, 9.41, 1.32], [10.35, 2.68, 10.1], [9.41, 5.21, 3.6], [5.4, 6.57, 7.57], [4.0, 0.33, 9.46], [3.75, 10.19, 4.3], [7.79, 10.85, 8.06], [1.72, 8.27, 3.55], [7.85, 6.95, 5.61], [4.54, 3.67, 0.77], [3.84, 3.93, 6.85], [6.02, 2.17, 8.09], [8.49, 8.63, 7.78], [6.8, 0.69, 10.55], [10.64, 10.88, 8.42], [1.41, 9.89, 6.14], [7.5, 3.47, 10.23], [6.63, 9.66, 4.36], [7.24, 5.08, 1.64], [3.42, 8.73, 8.0], [4.14, 8.61, 0.01], [0.88, 4.22, 8.07], [5.38, 9.55, 6.94], [9.7, 6.59, 1.12], [2.53, 2.91, 9.48], [1.21, 1.0, 4.01]], "Sr": [[1.98, 6.39, 5.92], [4.26, 6.66, 2.73], [1.28, 0.09, 0.73], [9.76, 9.18, 3.36], [8.81, 5.3, 8.02], [1.22, 3.93, 1.88], [8.79, 1.6, 2.24], [1.25, 7.06, 10.35], [4.12, 2.59, 3.78]]}}, "density": {"method": "The volume that VASP's r²SCAN+rVV10 gave after the learned potential's quench.", "known_error": "It was 4% from the measured density (root mean square) in 45 oxide glasses and dense films.", "g_per_cm3": 3.33}, "thermal_conductivity": {"method": "Calculated by the harmonic theory of Allen and Feldman, in r²SCAN+rVV10 without spin, by our plane-wave PAW DFT code. That relaxed the cell's atoms again at its volume, to 0.003 eV/Å, and found its force constants by perturbation theory, at 500 eV and Γ. They were interpolated to 4×4×4 wavevectors, with the long-ranged forces of the Born charges. A mode's diffusivity sums its couplings to the others by the heat flux, and we gave that sum's delta function a Gaussian's standard deviation of 1.4 meV, which is four spacings of the lower half of the modes. The modes have Bose–Einstein statistics, and the structure is frozen at every temperature. Anharmonicity, the long free paths of sound waves, any electrons' heat and a film's interfaces are left out.", "known_error": "It usually reads low, and it failed its check on films. For about 55 bulk oxide glasses at room temperature, it gave a median 0.8 of the measured value, and 0.65 to 1.1 for eight in ten. About a quarter of those were measured as diffusivities, which we multiplied by our own heat capacities. For 19 oxide and nitride films the median was 0.8 too, but that range was 0.5 to 1.6, and it predicted the changes between one laboratory's films no better than assuming none. In–Zn and In–Ga–Zn oxides read 0.45 to 0.75, and no oxide of Hf or Zr could be checked. Other temperatures are nearly unchecked, and the cold values can be much lower still, as Si₃N₄'s was at 100 K.", "at_300_k_w_per_m_k": 0.861, "along_x_y_and_z_at_300_k_w_per_m_k": [0.753, 0.926, 0.904], "by_temperature_w_per_m_k": {"100 K": 0.383, "150 K": 0.562, "200 K": 0.693, "250 K": 0.789, "300 K": 0.861, "400 K": 0.958, "500 K": 1.02, "600 K": 1.05}}, "dielectric_response": {"method": "Perturbation theory in r²SCAN+rVV10 by our DFT code, on a shifted 2×2×2 mesh, with the ions' part from the harmonic modes at Γ. One soft mode can dominate that part in a cell.", "known_error": "These weren't themselves checked against measurements. In 356 oxide cells both constants were a median 2% above those of a method in VASP, whose static constant erred by about 25% against measured oxides. That one was 1.6 to 1.8 times too high for five of nine films with much La or Zr, and only 0.4 to 0.6 of the four highest measured constants, those of Nb₂O₅, SrTa₂O₆, LaLuO₃ and a bismuth borate.", "electronic_dielectric_constant": 3.15, "static_dielectric_constant": 9.75, "mean_born_charges_e": {"Al": 2.66, "N": -2.21, "O": -1.92, "Si": 3.09, "Sr": 2.55}}, "run_times": ["r²SCAN+rVV10 relaxation, perturbation theory with a field and Allen–Feldman sums in our DFT code (102 atoms): 384 s on 16 vCPUs (AMD EPYC)."]}